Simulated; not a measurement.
{"material": "amorphous Sn₀.₇La₀.₃O₁.₈₅ on InAs", "family": "amorphous insulators on silicon, germanium and other cubic channels", "design": {"channel": "InAs", "host": "Sn", "guest": "La", "share": 0.3, "nitrogen": 0}, "what": "one periodic stack of amorphous Sn₀.₇La₀.₃O₁.₈₅ and InAs(001), with two interfaces", "formula": "In48La16Sn38As40O112", "method": "A stack is periodic, with two abrupt interfaces on InAs(001), and has no native oxide, interlayer, hydrogen or fixed charge. Both of the channel's faces end in In. The insulator has just enough extra anions to take the electrons of the faces' cut bonds. The insulator was melted and quenched between the faces by the learned potential PET-MAD, with every mass set to 25 u, under restraints that keep the channel whole, its back bonds free of anions, the anions apart and the film unpolarised. Then r²SCAN relaxed it for up to about eight steps at one k-point, with the channel's inner planes held, and lined up the two sides by the potentials at their atoms. The insulator's edges are medians over 6 cells of the glass alone, which PET-MAD quenched and r²SCAN relaxed. They are from PBE0 with 1/ε∞ of exact exchange, in one snapshot of PET-MAD's zero-point and 300 K vibrations. The channel's edges are HSE06's at r²SCAN's lattice, with the valence edge raised as spin–orbit coupling raises r²SCAN's. The code is our DFT code, but for the channel's lattice and spin–orbit shift and the glass's ε∞, which are VASP's.", "check_against_measurements": {"summary": "This method failed its check, against internal photoemission from one group on 12 channels and photoemission from seven groups on silicon. Between channels, a change in the insulator's conduction edge over the channel's valence edge was 0.68 eV off (root mean square), where 0.5 was allowed and predicting no change gives 0.70. A change of insulator was 0.69 eV off for electrons, against 0.64, and 0.87 for holes, against 0.92. Without silica, both were about twice as far off as predicting no change. Against internal photoemission, the conduction edges of insulators other than silica lay 0.5 eV too low on silicon, on average, and 0.5 eV too high on germanium. Barriers for holes were 0.7 eV too high on average, and Al₂O₃'s and HfO₂'s on silicon 0.9 to 2.3 eV too high. Nine of the alloy channels weren't compared, SiGe among them. The channel's gap, which the barrier for electrons subtracts, is unchecked, as are the density, the permittivity and the bonds.", "properties": {}}, "caveats": ["The potential feels no long-range field, and it sets where the ions near the interface end up, and so the interface's dipole. Melting eight pairs again in r²SCAN moved their mean barriers by up to 0.7 eV, and the standard errors leave that out.", "A stack has a gap if r²SCAN gives it over 0.3 eV at its one k-point. The others are averaged in, and the mean is unsound if they are the majority.", "By our own rule, a cell is partly crystallised if its cations' strongest Bragg peak is over half a perfect crystal's. Glassy ones have 0.15 to 0.4 of it, and some lie between.", "The hybrid's gaps of these glasses can miss those of real films by about 2 eV either way. Silica's is 9.9 eV against a measured 8.9 (Afanas'ev and Stesmans, 2000)."], "this_stack": {"electron_barrier_ev": 0.947, "hole_barrier_ev": 2.663, "r2scan_gap_at_one_k_point_ev": 0.161}, "mean_of_all_stacks": {"electron_barrier_ev": 0.763, "hole_barrier_ev": 2.848, "percent_with_a_gap": 70.0}, "partly_crystallised": false, "strongest_bragg_peak_of_the_cations": 0.13, "mean_atom_of_the_channel_faces": {"bonds_to_insulator_anions": 2.562, "bonds_to_insulator_cations": 0.375, "bonds_along_the_face": 0.0, "share_with_under_four_bonds": 0.0}, "largest_force_left_ev_angstrom": 0.357, "quench_ps": 13.8, "structure_from_learned_potential": {"lattice_angstrom": [[12.219, 0.0, 0.0], [0.0, 12.219, 0.0], [0.0, 0.0, 33.958]], "sites_fractional": [["In", 0.972, 0.9874, 0.4415], ["In", 0.2486, 0.2275, 0.4549], ["In", 0.0332, 0.5068, 0.4605], ["In", 0.2803, 0.7707, 0.4456], ["In", 0.4983, 0.9981, 0.4367], ["In", 0.7091, 0.2464, 0.4491], ["In", 0.4777, 0.4714, 0.4806], ["In", 0.7583, 0.767, 0.45], ["As", 0.128, 0.3652, 0.4105], ["As", 0.3706, 0.132, 0.3992], ["As", 0.1244, 0.8745, 0.4047], ["As", 0.3841, 0.6086, 0.4119], ["As", 0.6094, 0.3932, 0.4051], ["As", 0.8634, 0.1378, 0.4022], ["As", 0.6245, 0.8637, 0.3993], ["As", 0.8851, 0.6223, 0.4122], ["In", 0.0017, 0.2529, 0.3608], ["In", 0.2472, 0.9992, 0.3589], ["In", 0.9969, 0.7459, 0.3612], ["In", 0.2512, 0.498, 0.364], ["In", 0.5056, 0.2576, 0.3589], ["In", 0.7507, 0.9998, 0.3594], ["In", 0.4908, 0.7357, 0.3606], ["In", 0.7535, 0.5019, 0.363], ["As", 0.125, 0.125, 0.3148], ["As", 0.375, 0.375, 0.3148], ["As", 0.125, 0.625, 0.3148], ["As", 0.375, 0.875, 0.3148], ["As", 0.625, 0.125, 0.3148], ["As", 0.875, 0.375, 0.3148], ["As", 0.625, 0.625, 0.3148], ["As", 0.875, 0.875, 0.3148], ["In", 0.0, 0.0, 0.2699], ["In", 0.25, 0.25, 0.2699], ["In", 0.0, 0.5, 0.2699], ["In", 0.25, 0.75, 0.2699], ["In", 0.5, 0.0, 0.2699], ["In", 0.75, 0.25, 0.2699], ["In", 0.5, 0.5, 0.2699], ["In", 0.75, 0.75, 0.2699], ["As", 0.125, 0.375, 0.2249], ["As", 0.375, 0.125, 0.2249], ["As", 0.125, 0.875, 0.2249], ["As", 0.375, 0.625, 0.2249], ["As", 0.625, 0.375, 0.2249], ["As", 0.875, 0.125, 0.2249], ["As", 0.625, 0.875, 0.2249], ["As", 0.875, 0.625, 0.2249], ["In", 0.0, 0.25, 0.1799], ["In", 0.25, 0.0, 0.1799], ["In", 0.0, 0.75, 0.1799], ["In", 0.25, 0.5, 0.1799], ["In", 0.5, 0.25, 0.1799], ["In", 0.75, 0.0, 0.1799], ["In", 0.5, 0.75, 0.1799], ["In", 0.75, 0.5, 0.1799], ["As", 0.125, 0.125, 0.1349], ["As", 0.375, 0.375, 0.1349], ["As", 0.125, 0.625, 0.1349], ["As", 0.375, 0.875, 0.1349], ["As", 0.625, 0.125, 0.1349], ["As", 0.875, 0.375, 0.1349], ["As", 0.625, 0.625, 0.1349], ["As", 0.875, 0.875, 0.1349], ["In", 0.0031, 0.9966, 0.0866], ["In", 0.2479, 0.251, 0.0899], ["In", 0.0093, 0.4862, 0.0874], ["In", 0.2498, 0.7513, 0.0899], ["In", 0.5039, 0.9974, 0.0895], ["In", 0.7512, 0.2513, 0.0859], ["In", 0.5078, 0.495, 0.0906], ["In", 0.7551, 0.7468, 0.089], ["As", 0.1485, 0.3793, 0.0402], ["As", 0.382, 0.1326, 0.044], ["As", 0.1381, 0.8763, 0.0417], ["As", 0.3862, 0.6278, 0.0497], ["As", 0.6392, 0.396, 0.04], ["As", 0.8862, 0.1315, 0.0398], ["As", 0.632, 0.8762, 0.0451], ["As", 0.8795, 0.6162, 0.0452], ["In", 0.0279, 0.2533, 0.9924], ["In", 0.2463, 0.0402, 0.9939], ["In", 0.0295, 0.7184, 0.0018], ["In", 0.2813, 0.5372, 0.9895], ["In", 0.4732, 0.3005, 0.005], ["In", 0.7777, 0.9795, 0.0003], ["In", 0.5057, 0.7511, 0.9997], ["In", 0.7511, 0.5508, 0.9845], ["O", 0.6791, 0.1239, 0.5681], ["O", 0.0183, 0.5986, 0.6385], ["O", 0.156, 0.051, 0.8119], ["O", 0.6588, 0.2701, 0.6224], ["Sn", 0.8731, 0.7849, 0.9328], ["Sn", 0.1293, 0.4995, 0.6103], ["O", 0.1568, 0.8239, 0.645], ["Sn", 0.2178, 0.2317, 0.9088], ["La", 0.1169, 0.0141, 0.6316], ["O", 0.9782, 0.007, 0.5021], ["O", 0.5064, 0.9523, 0.721], ["O", 0.4976, 0.7507, 0.8971], ["O", 0.8612, 0.8314, 0.988], ["O", 0.8297, 0.9574, 0.8372], ["Sn", 0.01, 0.4781, 0.9376], ["La", 0.1905, 0.4433, 0.742], ["Sn", 0.4093, 0.9786, 0.6767], ["O", 0.4816, 0.5207, 0.886], ["O", 0.0268, 0.5258, 0.7809], ["O", 0.1225, 0.6292, 0.7174], ["Sn", 0.081, 0.9722, 0.9285], ["Sn", 0.3099, 0.2668, 0.8275], ["Sn", 0.1014, 0.7303, 0.886], ["Sn", 0.3032, 0.2423, 0.668], ["La", 0.0054, 0.7504, 0.683], ["Sn", 0.7927, 0.8884, 0.6341], ["Sn", 0.5581, 0.8754, 0.6054], ["Sn", 0.2404, 0.6244, 0.5304], ["Sn", 0.769, 0.2527, 0.7639], ["O", 0.0874, 0.0866, 0.9736], ["Sn", 0.473, 0.1936, 0.7597], ["La", 0.7742, 0.3107, 0.9213], ["O", 0.9199, 0.0948, 0.5728], ["O", 0.3394, 0.3426, 0.886], ["O", 0.0031, 0.4044, 0.7049], ["La", 0.9174, 0.5553, 0.8457], ["O", 0.2927, 0.9084, 0.717], ["La", 0.6695, 0.6651, 0.676], ["O", 0.9067, 0.4198, 0.8912], ["O", 0.7915, 0.5202, 0.7916], ["O", 0.8912, 0.2112, 0.6574], ["O", 0.824, 0.9208, 0.4577], ["O", 0.7584, 0.1204, 0.7301], ["O", 0.5111, 0.3132, 0.5592], ["O", 0.3823, 0.3093, 0.4819], ["O", 0.7201, 0.901, 0.5824], ["Sn", 0.5036, 0.2219, 0.5069], ["O", 0.2491, 0.7725, 0.5046], ["Sn", 0.1064, 0.6772, 0.7731], ["Sn", 0.5989, 0.187, 0.8385], ["O", 0.9197, 0.3121, 0.7805], ["La", 0.7835, 0.0004, 0.5221], ["Sn", 0.875, 0.0611, 0.6941], ["O", 0.4114, 0.2589, 0.6226], ["O", 0.129, 0.8922, 0.8752], ["Sn", 0.0443, 0.2635, 0.673], ["O", 0.13, 0.0939, 0.8919], ["O", 0.6151, 0.8413, 0.821], ["O", 0.3976, 0.869, 0.6308], ["Sn", 0.0787, 0.1012, 0.5314], ["O", 0.5902, 0.7085, 0.5949], ["O", 0.7126, 0.7913, 0.5082], ["O", 0.3928, 0.6929, 0.6793], ["Sn", 0.2894, 0.7408, 0.6319], ["La", 0.6159, 0.3451, 0.6858], ["O", 0.606, 0.3049, 0.8803], ["O", 0.823, 0.773, 0.794], ["O", 0.112, 0.5712, 0.9752], ["Sn", 0.4026, 0.5323, 0.6682], ["O", 0.0776, 0.5652, 0.8926], ["O", 0.3056, 0.7255, 0.5743], ["O", 0.91, 0.3796, 0.9707], ["La", 0.3862, 0.7734, 0.7481], ["O", 0.3132, 0.1814, 0.7738], ["O", 0.3473, 0.8915, 0.8111], ["O", 0.3837, 0.926, 0.8863], ["O", 0.1798, 0.2605, 0.7113], ["O", 0.9198, 0.9535, 0.9205], ["O", 0.8099, 0.1968, 0.4958], ["O", 0.8436, 0.9179, 0.727], ["O", 0.11, 0.3272, 0.9394], ["Sn", 0.5349, 0.1689, 0.5952], ["Sn", 0.254, 0.9924, 0.8523], ["O", 0.8303, 0.3205, 0.5755], ["Sn", 0.9015, 0.3068, 0.5227], ["O", 0.539, 0.2504, 0.9504], ["O", 0.8806, 0.6155, 0.9458], ["O", 0.8325, 0.7378, 0.65], ["Sn", 0.9118, 0.4903, 0.6607], ["O", 0.7814, 0.3709, 0.7211], ["La", 0.9937, 0.1699, 0.8351], ["O", 0.0346, 0.1009, 0.6975], ["O", 0.6033, 0.3448, 0.4898], ["O", 0.7067, 0.0539, 0.9504], ["O", 0.5494, 0.621, 0.4945], ["O", 0.2086, 0.1024, 0.493], ["O", 0.6627, 0.4762, 0.9329], ["O", 0.4817, 0.4814, 0.6205], ["Sn", 0.5976, 0.62, 0.9091], ["O", 0.5171, 0.0328, 0.6286], ["O", 0.6324, 0.6746, 0.964], ["O", 0.2849, 0.4136, 0.8013], ["O", 0.0479, 0.8273, 0.7578], ["O", 0.6394, 0.8495, 0.6572], ["O", 0.2669, 0.7146, 0.8881], ["O", 0.9058, 0.4407, 0.4924], ["O", 0.3255, 0.4044, 0.6903], ["La", 0.3276, 0.9349, 0.5307], ["O", 0.3967, 0.4181, 0.9663], ["O", 0.3689, 0.6778, 0.964], ["O", 0.5893, 0.1178, 0.4707], ["O", 0.4749, 0.2774, 0.8141], ["O", 0.3151, 0.1507, 0.9474], ["La", 0.3151, 0.5622, 0.8442], ["O", 0.7627, 0.0492, 0.6479], ["O", 0.9121, 0.7422, 0.8759], ["O", 0.7348, 0.8557, 0.9045], ["O", 0.5453, 0.5197, 0.6985], ["O", 0.6067, 0.2885, 0.7514], ["O", 0.7499, 0.2107, 0.8194], ["Sn", 0.8964, 0.4619, 0.7509], ["Sn", 0.3883, 0.4019, 0.5817], ["Sn", 0.6923, 0.4254, 0.5869], ["O", 0.4559, 0.6772, 0.8155], ["O", 0.4524, 0.1079, 0.5454], ["O", 0.1566, 0.273, 0.8515], ["La", 0.6332, 0.6206, 0.7906], ["O", 0.0463, 0.7877, 0.9402], ["O", 0.7556, 0.4777, 0.6436], ["Sn", 0.5887, 0.7223, 0.5362], ["La", 0.4958, 0.0624, 0.9334], ["O", 0.0139, 0.3876, 0.6291], ["Sn", 0.4653, 0.8235, 0.8452], ["O", 0.2846, 0.0751, 0.667], ["O", 0.5068, 0.8665, 0.5482], ["Sn", 0.3483, 0.8076, 0.9298], ["O", 0.3672, 0.5055, 0.5335], ["O", 0.8672, 0.5829, 0.7083], ["O", 0.1575, 0.2094, 0.6356], ["O", 0.4473, 0.2008, 0.7012], ["O", 0.8616, 0.1633, 0.8892], ["O", 0.2558, 0.5773, 0.6388], ["Sn", 0.9183, 0.9083, 0.7819], ["O", 0.3407, 0.1327, 0.8628], ["O", 0.2373, 0.3833, 0.5974], ["O", 0.6023, 0.7361, 0.7407], ["O", 0.1669, 0.0092, 0.5669], ["O", 0.2646, 0.6354, 0.7782], ["Sn", 0.7647, 0.8048, 0.8489], ["O", 0.9703, 0.0593, 0.7772], ["O", 0.1123, 0.5672, 0.5589], ["O", 0.561, 0.084, 0.7905], ["O", 0.3839, 0.9057, 0.4657], ["Sn", 0.7797, 0.0244, 0.8972], ["La", 0.6557, 0.9351, 0.7557], ["Sn", 0.4852, 0.3753, 0.9151], ["O", 0.177, 0.5793, 0.4772], ["O", 0.2297, 0.9179, 0.9489], ["Sn", 0.8034, 0.172, 0.6062], ["O", 0.9437, 0.9373, 0.6535], ["O", 0.0543, 0.2593, 0.5245], ["O", 0.084, 0.6825, 0.8302], ["La", 0.1772, 0.0539, 0.7464], ["O", 0.6215, 0.0634, 0.8767], ["O", 0.7002, 0.6482, 0.861], ["O", 0.4534, 0.8927, 0.9655]]}, "structure_after_r2scan": {"lattice_angstrom": [[12.219, 0.0, 0.0], [0.0, 12.219, 0.0], [0.0, 0.0, 33.958]], "sites_fractional": [["In", 0.9693, 0.9909, 0.448], ["In", 0.25, 0.2437, 0.4476], ["In", 0.0212, 0.5052, 0.4624], ["In", 0.2823, 0.7739, 0.4453], ["In", 0.4952, 0.9998, 0.439], ["In", 0.7022, 0.2496, 0.4551], ["In", 0.4638, 0.4786, 0.4858], ["In", 0.7572, 0.7703, 0.4567], ["As", 0.1175, 0.3731, 0.4086], ["As", 0.3727, 0.1315, 0.3983], ["As", 0.1214, 0.8795, 0.4067], ["As", 0.3869, 0.6064, 0.4127], ["As", 0.6226, 0.386, 0.4023], ["As", 0.8606, 0.1375, 0.4055], ["As", 0.6274, 0.8662, 0.4036], ["As", 0.8814, 0.6273, 0.4148], ["In", 0.9972, 0.249, 0.3611], ["In", 0.2454, 0.9982, 0.3594], ["In", 0.9974, 0.7475, 0.3629], ["In", 0.2502, 0.499, 0.364], ["In", 0.5057, 0.2574, 0.3584], ["In", 0.7502, 0.0006, 0.3607], ["In", 0.4954, 0.7395, 0.3622], ["In", 0.7586, 0.5088, 0.3627], ["As", 0.125, 0.125, 0.3148], ["As", 0.375, 0.375, 0.3148], ["As", 0.125, 0.625, 0.3148], ["As", 0.375, 0.875, 0.3148], ["As", 0.625, 0.125, 0.3148], ["As", 0.875, 0.375, 0.3148], ["As", 0.625, 0.625, 0.3148], ["As", 0.875, 0.875, 0.3148], ["In", 0.0, 0.0, 0.2699], ["In", 0.25, 0.25, 0.2699], ["In", 0.0, 0.5, 0.2699], ["In", 0.25, 0.75, 0.2699], ["In", 0.5, 0.0, 0.2699], ["In", 0.75, 0.25, 0.2699], ["In", 0.5, 0.5, 0.2699], ["In", 0.75, 0.75, 0.2699], ["As", 0.125, 0.375, 0.2249], ["As", 0.375, 0.125, 0.2249], ["As", 0.125, 0.875, 0.2249], ["As", 0.375, 0.625, 0.2249], ["As", 0.625, 0.375, 0.2249], ["As", 0.875, 0.125, 0.2249], ["As", 0.625, 0.875, 0.2249], ["As", 0.875, 0.625, 0.2249], ["In", 0.0, 0.25, 0.1799], ["In", 0.25, 0.0, 0.1799], ["In", 0.0, 0.75, 0.1799], ["In", 0.25, 0.5, 0.1799], ["In", 0.5, 0.25, 0.1799], ["In", 0.75, 0.0, 0.1799], ["In", 0.5, 0.75, 0.1799], ["In", 0.75, 0.5, 0.1799], ["As", 0.125, 0.125, 0.1349], ["As", 0.375, 0.375, 0.1349], ["As", 0.125, 0.625, 0.1349], ["As", 0.375, 0.875, 0.1349], ["As", 0.625, 0.125, 0.1349], ["As", 0.875, 0.375, 0.1349], ["As", 0.625, 0.625, 0.1349], ["As", 0.875, 0.875, 0.1349], ["In", 0.0029, 0.9959, 0.0867], ["In", 0.2455, 0.2525, 0.0893], ["In", 0.0074, 0.4878, 0.0876], ["In", 0.2482, 0.7526, 0.0897], ["In", 0.5005, 0.9994, 0.0895], ["In", 0.7503, 0.2509, 0.0864], ["In", 0.5065, 0.4959, 0.0905], ["In", 0.7532, 0.7469, 0.0893], ["As", 0.1403, 0.3773, 0.0393], ["As", 0.3733, 0.1278, 0.0435], ["As", 0.1316, 0.8718, 0.0407], ["As", 0.3778, 0.6222, 0.0498], ["As", 0.6362, 0.3931, 0.04], ["As", 0.8822, 0.1295, 0.0407], ["As", 0.6197, 0.8676, 0.0462], ["As", 0.8716, 0.6115, 0.0458], ["In", 0.0134, 0.2537, 0.9911], ["In", 0.2318, 0.0366, 0.994], ["In", 0.0186, 0.7122, 0.0011], ["In", 0.2664, 0.5302, 0.9905], ["In", 0.4673, 0.2963, 0.0071], ["In", 0.7667, 0.9745, 0.0056], ["In", 0.4917, 0.744, 0.9987], ["In", 0.7461, 0.5412, 0.9845], ["O", 0.666, 0.1217, 0.5755], ["O", 0.9791, 0.5885, 0.6367], ["O", 0.1307, 0.0288, 0.809], ["O", 0.6295, 0.2765, 0.6246], ["Sn", 0.8595, 0.7832, 0.9348], ["Sn", 0.1029, 0.5036, 0.6093], ["O", 0.1355, 0.8256, 0.6449], ["Sn", 0.1921, 0.2213, 0.906], ["La", 0.0776, 0.0117, 0.6269], ["O", 0.9826, 0.0318, 0.5073], ["O", 0.486, 0.0184, 0.7225], ["O", 0.4805, 0.7375, 0.8977], ["O", 0.8493, 0.8267, 0.9902], ["O", 0.8307, 0.9397, 0.8288], ["Sn", 0.9969, 0.4762, 0.9359], ["La", 0.1666, 0.4218, 0.7426], ["Sn", 0.3902, 0.9822, 0.6773], ["O", 0.4629, 0.5096, 0.8914], ["O", 0.006, 0.512, 0.7835], ["O", 0.1217, 0.6096, 0.7192], ["Sn", 0.0663, 0.9683, 0.9288], ["Sn", 0.2896, 0.2519, 0.8246], ["Sn", 0.084, 0.7281, 0.8836], ["Sn", 0.2748, 0.2365, 0.666], ["La", 0.985, 0.7291, 0.682], ["Sn", 0.77, 0.8908, 0.6454], ["Sn", 0.5444, 0.885, 0.6092], ["Sn", 0.2246, 0.6268, 0.5309], ["Sn", 0.743, 0.2438, 0.7658], ["O", 0.0721, 0.0799, 0.9751], ["Sn", 0.4512, 0.1601, 0.7561], ["La", 0.7566, 0.3124, 0.9153], ["O", 0.8998, 0.0808, 0.5888], ["O", 0.3154, 0.331, 0.8849], ["O", 0.9819, 0.3937, 0.7062], ["La", 0.8924, 0.5581, 0.8454], ["O", 0.2941, 0.8995, 0.7181], ["La", 0.6264, 0.6623, 0.6706], ["O", 0.8925, 0.4197, 0.8906], ["O", 0.7717, 0.5006, 0.7946], ["O", 0.8537, 0.2597, 0.6596], ["O", 0.8344, 0.9142, 0.4705], ["O", 0.7518, 0.0961, 0.743], ["O", 0.4912, 0.317, 0.5592], ["O", 0.3721, 0.3217, 0.4812], ["O", 0.7079, 0.9044, 0.5918], ["Sn", 0.4874, 0.2278, 0.5066], ["O", 0.2357, 0.7713, 0.503], ["Sn", 0.0875, 0.6571, 0.7741], ["Sn", 0.5729, 0.1777, 0.8394], ["O", 0.9008, 0.2908, 0.7787], ["La", 0.7896, 0.0023, 0.5332], ["Sn", 0.8691, 0.0333, 0.709], ["O", 0.3812, 0.2558, 0.6198], ["O", 0.1177, 0.8909, 0.8753], ["Sn", 0.0183, 0.2601, 0.6707], ["O", 0.0869, 0.0973, 0.893], ["O", 0.6021, 0.8358, 0.8228], ["O", 0.3822, 0.8732, 0.6316], ["Sn", 0.1012, 0.121, 0.5286], ["O", 0.5735, 0.7135, 0.6008], ["O", 0.7115, 0.7849, 0.5158], ["O", 0.3736, 0.6924, 0.6768], ["Sn", 0.2704, 0.7476, 0.6311], ["La", 0.5798, 0.346, 0.6885], ["O", 0.5752, 0.2986, 0.8805], ["O", 0.8009, 0.7385, 0.7977], ["O", 0.0983, 0.5654, 0.9742], ["Sn", 0.3664, 0.5304, 0.6681], ["O", 0.0627, 0.5639, 0.8898], ["O", 0.2901, 0.7366, 0.5734], ["O", 0.8945, 0.3804, 0.9699], ["La", 0.3617, 0.7469, 0.7486], ["O", 0.2919, 0.1569, 0.7731], ["O", 0.3362, 0.8737, 0.8091], ["O", 0.3699, 0.9142, 0.8839], ["O", 0.1539, 0.2481, 0.7107], ["O", 0.9025, 0.9507, 0.9231], ["O", 0.7995, 0.1947, 0.5018], ["O", 0.8046, 0.8866, 0.7308], ["O", 0.0944, 0.3254, 0.9378], ["Sn", 0.515, 0.1732, 0.5953], ["Sn", 0.2421, 0.9732, 0.8462], ["O", 0.8101, 0.3183, 0.5787], ["Sn", 0.8904, 0.3068, 0.5278], ["O", 0.5188, 0.2404, 0.9518], ["O", 0.8729, 0.6148, 0.9479], ["O", 0.7962, 0.7344, 0.6563], ["Sn", 0.8831, 0.4698, 0.6619], ["O", 0.7462, 0.3684, 0.7264], ["La", 0.9762, 0.1457, 0.8339], ["O", 0.0065, 0.1028, 0.6902], ["O", 0.5907, 0.3509, 0.4915], ["O", 0.688, 0.0494, 0.9572], ["O", 0.534, 0.6268, 0.5005], ["O", 0.2165, 0.1226, 0.4886], ["O", 0.6607, 0.473, 0.9329], ["O", 0.4557, 0.4816, 0.6225], ["Sn", 0.5838, 0.6094, 0.9104], ["O", 0.4978, 0.0406, 0.6306], ["O", 0.6193, 0.6663, 0.965], ["O", 0.2673, 0.4016, 0.8012], ["O", 0.0213, 0.7954, 0.7524], ["O", 0.6087, 0.8616, 0.6644], ["O", 0.2494, 0.7082, 0.8859], ["O", 0.8954, 0.4342, 0.4941], ["O", 0.2811, 0.4038, 0.6857], ["La", 0.3222, 0.9249, 0.5332], ["O", 0.3824, 0.4098, 0.9687], ["O", 0.3462, 0.6731, 0.9646], ["O", 0.5774, 0.1266, 0.4718], ["O", 0.451, 0.2596, 0.8113], ["O", 0.2919, 0.1453, 0.9452], ["La", 0.3065, 0.5451, 0.8463], ["O", 0.7602, 0.0528, 0.6611], ["O", 0.8925, 0.7419, 0.8784], ["O", 0.7186, 0.858, 0.9051], ["O", 0.5039, 0.5182, 0.7022], ["O", 0.5837, 0.2523, 0.7475], ["O", 0.7202, 0.2217, 0.8224], ["Sn", 0.8758, 0.4463, 0.7525], ["Sn", 0.366, 0.4011, 0.5828], ["Sn", 0.6733, 0.4228, 0.5887], ["O", 0.4477, 0.6615, 0.8162], ["O", 0.4406, 0.1107, 0.5448], ["O", 0.1343, 0.2568, 0.8473], ["La", 0.6292, 0.6242, 0.7895], ["O", 0.0338, 0.7861, 0.9392], ["O", 0.7259, 0.4822, 0.6454], ["Sn", 0.5819, 0.7245, 0.5417], ["La", 0.4718, 0.0542, 0.9339], ["O", 0.9995, 0.3859, 0.6287], ["Sn", 0.4524, 0.8079, 0.8453], ["O", 0.2566, 0.0681, 0.6687], ["O", 0.502, 0.8694, 0.5516], ["Sn", 0.3309, 0.7997, 0.9288], ["O", 0.3514, 0.5107, 0.5365], ["O", 0.8536, 0.5671, 0.7107], ["O", 0.1329, 0.2042, 0.6336], ["O", 0.4117, 0.2172, 0.7003], ["O", 0.841, 0.1524, 0.8879], ["O", 0.2272, 0.5862, 0.6371], ["Sn", 0.8996, 0.8714, 0.7802], ["O", 0.3102, 0.1183, 0.8617], ["O", 0.2127, 0.3897, 0.5956], ["O", 0.5627, 0.7417, 0.7412], ["O", 0.1699, 0.0206, 0.5662], ["O", 0.2436, 0.6301, 0.7865], ["Sn", 0.7502, 0.8022, 0.8504], ["O", 0.9629, 0.0174, 0.761], ["O", 0.092, 0.5853, 0.5602], ["O", 0.537, 0.0657, 0.7965], ["O", 0.3826, 0.9042, 0.4682], ["Sn", 0.7577, 0.0236, 0.9054], ["La", 0.6261, 0.93, 0.756], ["Sn", 0.4558, 0.3597, 0.9164], ["O", 0.1687, 0.5661, 0.4796], ["O", 0.2176, 0.9154, 0.948], ["Sn", 0.783, 0.174, 0.6155], ["O", 0.9276, 0.9169, 0.6639], ["O", 0.0447, 0.2689, 0.5349], ["O", 0.0399, 0.7028, 0.8272], ["La", 0.1595, 0.0438, 0.7407], ["O", 0.6055, 0.0615, 0.8808], ["O", 0.6849, 0.6443, 0.8635], ["O", 0.4385, 0.8836, 0.9647]]}, "definitions": "The barrier for holes is the channel's valence edge less the insulator's, and that for electrons is the insulator's conduction edge less the channel's. By our own rule, the glass's valence edge passes over one filled level for every 20 anions, which in oxides usually puts it 0.2 to 0.7 eV under the highest, and with nitrogen can put it further. Its conduction edge passes over up to as many empty levels that are spread over fewer than ten atoms.", "run_times": ["r²SCAN and HSE06 on the channel's crystal in our DFT code (8 atoms): 52 s on 16 vCPUs (AMD EPYC).", "melt, quench and vibrations of the glass with PET-MAD, 6 runs (114 atoms): 973 to 2,774 s each on 4 vCPUs (AMD EPYC, Intel Xeon).", "r²SCAN relaxation of the glass in our DFT code, 6 runs (114 atoms): 178 to 932 s each on 16 vCPUs (AMD EPYC, Intel Xeon).", "levels of the glass in our DFT code, once with HSE06 and twice with dielectric-dependent PBE0, 6 runs (114 atoms): 423 to 770 s each on 16 vCPUs (AMD EPYC, Intel Xeon).", "melt and quench of the insulator on the channel with PET-MAD, 10 runs (254 atoms): 618 to 1,556 s each on 16 vCPUs (AMD EPYC, Intel Xeon).", "r²SCAN relaxation of the stack in our DFT code, 10 runs (254 atoms): 526 to 1,559 s each on 16 vCPUs (AMD EPYC, Intel Xeon)."]}